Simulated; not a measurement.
{"formula": "RbCeCu2P2", "space_group": "P-3m1", "property": "plasma frequency and Fermi velocity", "method": {"name": "r²SCAN", "program": "The DFT code and BoltzTraP2 26.3.1", "known_error": "In our tests on 28 metals, its plasma frequencies missed the measured ones by 13% in the median and were mostly too high, most of all in the magnets Fe and FeSn, at 1.7 and 2.6 times the measured."}, "notes": ["BoltzTraP2 interpolated the bands from 663 irreducible k-points. The sums over the Fermi surface are at 300 K, without spin–orbit coupling. The plasma frequency is Drude's, unscreened. All electrons are taken to have one mean free path λ, which isn't calculated. Correlations that make electrons heavier are left out.", "These are the figures of the magnetic order that is given, and can change much with that order.", "Where Ce's 4f states lie at the Fermi level, their correlation can make the real velocity and plasma frequency far lower.", "The remaining notes are on the crystal's structure and ground state.", "r²SCAN leaves the 4f electron of trivalent Ce at the Fermi level, which can make an insulator a metal. A partly filled 4f shell has several states in r²SCAN, and a calculation can end in one that is up to 0.1 eV per atom above the lowest.", "r²SCAN can give a metal moments that are too large, or that the real one lacks, and can choose the wrong order."], "caution": "Some of these results are doubtful; see the notes after them.", "structure": {"cell": {"a": 4.065, "c": 9.187}, "sites": [["Rb", "1a", 0, 0, 0], ["Ce", "1b", 0, 0, 0.5], ["Cu", "2d", "1/3", "2/3", 0.285], ["P", "2d", "1/3", "2/3", 0.705]], "relaxed_in": "r²SCAN", "starting_structure": "a calculated one from the Alexandria database"}, "values": {"plasma_frequency_eV": 0.9, "rms_fermi_velocity_1e5_m_per_s": 1.54, "resistivity_times_mean_free_path_1e-16_ohm_m2": 129, "lowest_plasma_frequency_eV": 0.19, "highest_plasma_frequency_eV": 1.1, "resistivity_times_mean_free_path_along_best_axis_1e-16_ohm_m2": 87.3, "resistivity_times_mean_free_path_along_worst_axis_1e-16_ohm_m2": null}, "ground_state": {"method": "r²SCAN", "program": "dft", "energy_above_hull_meV_per_atom": 0, "magnetic_order": "antiferromagnetic", "kind_of_order_is_decided_in_this_method": false}, "notes_on_the_results": {"notes": ["The plasma frequency is 1.10 eV in the ab plane and 0.19 along c, with a root mean square of 0.90. On their own k-mesh, these sums have 0.29 states per eV and atom at the Fermi level.", "The resistivity times λ is 87.3 × 10⁻¹⁶ Ω m² in the ab plane and 3000 along c, with a harmonic mean of 129. A product of over 999 isn't given as a value, since it is only rough, and the k-mesh's noise can make it far too low.", "A plasma frequency under 0.2 eV may be mostly the k-mesh's noise.", "In this method it has few carriers, whose number rests on a slight overlap of the bands, so these figures are only rough.", "The remaining notes are on the crystal's structure and ground state.", "The magnetic order is undecided, since the lowest states are too close to rank with confidence."]}, "run_times": {"this_property": ["r²SCAN single point with band energies, 8 runs (12 atoms, 441 k-points, spin-polarised): from 26 s (bands at 38 k-points) to 1.8 min (bands at 320 k-points) on 16 vCPUs (Intel Xeon), summing to 7.5 min.", "BoltzTraP2, band interpolation and Boltzmann transport, 4 runs (12 atoms, 14 bands): from 3 s (38 irreducible k-points) to 6 s (663 irreducible k-points) on 4 vCPUs (AMD EPYC), summing to 18 s.", "Together these used 2.0 vCPU-hours."]}}